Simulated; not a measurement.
{"formula": "K3FeOs2O9", "space_group": "P-3m1", "property": "orbital make-up of the electronic states", "method": {"name": "r²SCAN+U (U = 2.5 eV on Fe), with Löwdin's projections of the states", "program": "our DFT code", "known_error": "In our tests on eleven compounds of Cr to Ni, VASP's U, which acts on other orbitals than our DFT code's, gave the d states 1 to 9 points more of the valence edge, in one made the lowest empty state another band's, and moved the d states' centre up by up to 0.4 eV and the anion's p down by up to 0.6 in the five where those were compared, while another choice of orbitals often changes a share by 10 to 60% of itself."}, "notes": ["Our DFT code projects the states on free atoms' orbitals, made orthogonal by Löwdin's method, and our own script averages over energy, so counts and shares are approximate.", "A shell's centre is the mean energy of the middle 80% of its filled states, over all its element's atoms, and its marks are the means around their 10% and 90% points. Its count includes its share of the bonds, so a formally empty shell has one too.", "What a shell has below the lowest energy that is counted, as in the 2s bands of N, O and F, is left out, so its count can be short.", "Energies are from the Fermi level, and states are counted down to −12 eV, or −17 for K 3p. A shell may have gaps between its marks, so its centre is a mean and needn't be a level. Weight in a distant band can pull a mark far out, and the centre too.", "The U lowers the filled states of the shell that it acts on and raises the empty ones, so these figures depend on its size.", "Densities of states are of both spins, and are converged to about 5%, except beside narrow peaks and in dips. Those at the Fermi level are averaged over about 0.1 eV, so beside a steep edge they take in its tail.", "The empty d shell of K isn't projected on, though those of Ca, Sr and Ba are. So the other atoms' figures take in part of that weight, and can read up to about a fifth higher than they would beside one of those three.", "The rest of the states lies in shells that aren't named, such as most elements' outer s, or in no orbital, as between the atoms. Most metals' empty p shells aren't projected on, so their neighbours' counts and shares take in part of that weight.", "These states are calculated without spin–orbit coupling, which would split Os 5d.", "The remaining notes are on the crystal's structure and ground state.", "The magnetic orders were compared without spin–orbit coupling, which is strong on Os, and can change which is lowest.", "r²SCAN+U can choose the wrong magnetic order, or give one to a crystal that really has none."], "caution": "The crystal's structure or ground state is in some doubt; see the notes after the results.", "structure": {"cell": {"a": 5.511, "c": 6.769}, "sites": [["K", "1a", 0, 0, 0], ["K", "2d", "1/3", "2/3", 0.338], ["Fe", "1b", 0, 0, 0.5], ["Os", "2d", "1/3", "2/3", 0.8318], ["O", "3e", 0.5, 0, 0], ["O", "6i", 0.1717, 0.8283, 0.676]], "relaxed_in": "r²SCAN+U (U = 2.5 eV on Fe)", "starting_structure": "a calculated one from the Alexandria database"}, "values": {"filled_shells": {"K 3p": {"electrons_per_atom": 5.9, "centre_eV": -12.46, "lower_mark_eV": -12.6, "upper_mark_eV": -12.1}, "Fe 3d": {"electrons_per_atom": 5.7, "centre_eV": -6.57, "lower_mark_eV": -8.4, "upper_mark_eV": -2.6}, "Os 5d": {"electrons_per_atom": 5.1, "centre_eV": -5.62, "lower_mark_eV": -8.2, "upper_mark_eV": -0.6}, "O 2p": {"electrons_per_atom": 4.9, "centre_eV": -4.01, "lower_mark_eV": -7.4, "upper_mark_eV": -1.8}}, "states_at_the_fermi_level_per_eV_per_atom": 0.33, "mean_states_per_eV_per_atom_in_ranges_from_the_fermi_level": {"−1.5 to 0 eV": 0.18, "−0.3 to 0 eV": 0.29, "0 to 0.3 eV": 0.28, "0 to 1.5 eV": 0.41}, "shares_at_the_fermi_level_percent": {"O 2p": 51, "Os 5d": 45, "Fe 3d": 1, "the rest": 3}, "states_at_the_fermi_level_per_eV_per_atom_of_its_element": {"Fe 3d": 0.075, "Os 5d": 1.11, "O 2p": 0.28}}, "ground_state": {"method": "r²SCAN+U", "program": "our DFT code", "energy_above_hull_meV_per_atom": 22, "magnetic_order": "antiferromagnetic"}, "notes_on_the_results": {"notes": ["Within 1.5 eV of the Fermi level the density of states, per eV and atom and averaged over about 0.1 eV, is highest (0.92) at +1.00 eV. It stays above half of that from +0.68 to +1.13 eV. Unaveraged, it is under 0.002, as in a gap or a very light band, from about −1.56 to −1.21 eV.", "The remaining notes are on the crystal's structure and ground state.", "The electrons with a U may settle in several states, and this is the lowest that a search found in this cell.", "The crystal comes out as a metal with its U, which suits insulators: a U favours moments, and an order of charges or orbitals that would open a gap can be missed."]}, "run_times": {"this_property": ["Our DFT code, r²SCAN+U single point with density of states (30 atoms, 192 k-points, 980-point k-mesh for the density of states, spin-polarised): 2.7 min on 16 vCPUs (Intel Xeon)."]}}